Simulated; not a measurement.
{"formula": "Mg8Pd2In", "space_group": "C2/m", "property": "Bader charges", "method": {"name": "r²SCAN, with Bader's analysis of the density", "program": "our DFT code", "known_error": "In our tests on over 100 crystals, our DFT code's and VASP's mean charges of an element differed by 0.01 e in the median, and by about 0.3 e at most, in perchlorates, where our DFT code's match a calculation with all the electrons."}, "notes": ["Sites are numbered by element in the order of the structure's list, and are given only where an element's atoms differ by 0.05 e or more.", "A Bader charge is not an oxidation state: in a salt it's usually smaller, and in an alloy it also counts how the atoms share the space.", "Our own script averages the atoms' charges, and gives any maximum of the density on a bond between two like atoms of a non-metal or metalloid to those atoms.", "Electrons between the atoms, as in an electride, count as an atom's unless the density has a maximum there."], "structure": {"cell": {"a": 15.122, "b": 4.506, "c": 6.991, "beta": 113.77}, "sites": [["Mg", "4i", 0.1163, 0, 0.4627], ["Mg", "4i", 0.1785, 0, 0.9275], ["Mg", "4i", 0.3266, 0, 0.7505], ["Mg", "4i", 0.4679, 0, 0.2657], ["Pd", "4i", 0.3061, 0, 0.335], ["In", "2a", 0, 0, 0]], "relaxed_in": "r²SCAN", "starting_structure": "a calculated one from the Alexandria database"}, "values": {"mean_charges_e": {"Mg": 1.41, "Pd": -4.11, "In": -3.03}, "charges_of_unlike_sites_e": {"Mg1": 1.41, "Mg2": 1.43, "Mg3": 1.43, "Mg4": 1.36}, "mean_basin_volumes_Å3": {"Mg": 8.0, "Pd": 50.9, "In": 52.2}}, "ground_state": {"method": "r²SCAN", "program": "our DFT code", "energy_above_hull_meV_per_atom": 12, "magnetic_order": "none"}, "run_times": {"this_property": ["Our DFT code, r²SCAN single point with Bader charges (11 atoms, 432 k-points): 15 s on 16 vCPUs (AMD EPYC)."]}}